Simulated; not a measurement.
{"formula": "HfTi3Pd2", "space_group": "P4mm", "property": "orbital make-up of the electronic states", "method": {"name": "r²SCAN, with Löwdin's projections of the states", "program": "our DFT code", "known_error": "In our tests on 61 crystals, our DFT code and VASP agreed within 0.05 eV on a centre and 1 point on a share nine times in ten, but another choice of orbitals often changes a share by 10 to 60% of itself, and typically moves a centre by 0.1 eV, or by 0.3 for an early metal's d and 0.7 for a metal's p."}, "notes": ["Our DFT code projects the states on free atoms' orbitals, made orthogonal by Löwdin's method, and our own script averages over energy, so counts and shares are approximate.", "A shell's centre is the mean energy of the middle 80% of its filled states, over all its element's atoms, and its marks are the means around their 10% and 90% points. Its count includes its share of the bonds, so a formally empty shell has one too.", "Energies are from the Fermi level, and states are counted down to −12 eV, or −17 for Hf 5d and Ti 3d. A shell may have gaps between its marks, so its centre is a mean and needn't be a level. Weight in a distant band can pull a mark far out, and the centre too.", "Densities of states are of both spins, and are converged to about 5%, except beside narrow peaks and in dips. Those at the Fermi level are averaged over about 0.1 eV, so beside a steep edge they take in its tail.", "The rest of the states lies in shells that aren't named, such as most elements' outer s, or in no orbital, as between the atoms. Most metals' empty p shells aren't projected on, so their neighbours' counts and shares take in part of that weight.", "These states are calculated without spin–orbit coupling, which would split Hf 5d."], "structure": {"cell": {"a": 3.134, "c": 10.247}, "sites": [["Hf", "1a", 0, 0, 0], ["Ti", "1a", 0, 0, 0.3346], ["Ti", "1b", 0.5, 0.5, 0.4994], ["Ti", "1b", 0.5, 0.5, 0.8144], ["Pd", "1a", 0, 0, 0.6562], ["Pd", "1b", 0.5, 0.5, 0.1803]], "relaxed_in": "r²SCAN", "starting_structure": "a calculated one from the Open Quantum Materials Database"}, "values": {"filled_shells": {"Hf 5d": {"electrons_per_atom": 3.1, "centre_eV": -1.87, "lower_mark_eV": -4.5, "upper_mark_eV": -0.5}, "Ti 3d": {"electrons_per_atom": 2.8, "centre_eV": -1.51, "lower_mark_eV": -4.2, "upper_mark_eV": -0.4}, "Pd 4d": {"electrons_per_atom": 9.2, "centre_eV": -4.0, "lower_mark_eV": -4.9, "upper_mark_eV": -2.4}}, "states_at_the_fermi_level_per_eV_per_atom": 0.61, "mean_states_per_eV_per_atom_in_ranges_from_the_fermi_level": {"−1.5 to 0 eV": 1.06, "−0.3 to 0 eV": 0.67, "0 to 0.3 eV": 0.67, "0 to 1.5 eV": 1.23}, "shares_at_the_fermi_level_percent": {"Ti 3d": 55, "Hf 5d": 15, "Pd 4d": 12, "the rest": 17}, "states_at_the_fermi_level_per_eV_per_atom_of_its_element": {"Hf 5d": 0.56, "Ti 3d": 0.68, "Pd 4d": 0.22}}, "ground_state": {"method": "r²SCAN", "program": "our DFT code", "energy_above_hull_meV_per_atom": 13, "magnetic_order": "none"}, "notes_on_the_results": {"notes": ["Within 1.5 eV of the Fermi level the density of states, per eV and atom and averaged over about 0.1 eV, is highest (2.31) at −0.90 eV. It stays above half of that from −1.08 to −0.68 eV. Within 1.5 eV of the Fermi level it is lowest (0.61) at the Fermi level."]}, "run_times": {"this_property": ["Our DFT code, r²SCAN single point with density of states (6 atoms, 484 k-points, 3,087-point k-mesh for the density of states): 64 s on 4 vCPUs (AMD EPYC)."]}}